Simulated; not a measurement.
{"formula": "BaGaSnH", "space_group": "P3m1", "property": "orbital make-up of the electronic states", "method": {"name": "r²SCAN, with Löwdin's projections of the states", "program": "our DFT code", "known_error": "In our tests on 61 crystals, our DFT code and VASP agreed within 0.05 eV on a centre and 1 point on a share nine times in ten, but another choice of orbitals often changes a share by 10 to 60% of itself, and typically moves a centre by 0.1 eV, or by 0.3 for an early metal's d and 0.7 for a metal's p."}, "notes": ["Our DFT code projects the states on free atoms' orbitals, made orthogonal by Löwdin's method, and our own script averages over energy, so counts and shares are approximate.", "A shell's centre is the mean energy of the middle 80% of its filled states, over all its element's atoms, and its marks are the means around their 10% and 90% points. Its count includes its share of the bonds, so a formally empty shell has one too.", "Energies are from the valence-band top, and states are counted down to −12 eV, or −17 for Ba 5p, Ga 4s, Ga 4p, Sn 5s and Sn 5p. A shell may have gaps between its marks, so its centre is a mean and needn't be a level. Weight in a distant band can pull a mark far out, and the centre too.", "The shares of the highest filled and the lowest empty state are means over any states that are degenerate with them. Those within 0.3 eV can differ, since a flatter band nearby can outweigh that state.", "The rest of the states lies in shells that aren't named, such as most elements' outer s, or in no orbital, as between the atoms. Most metals' empty p shells aren't projected on, so their neighbours' counts and shares take in part of that weight.", "The empty d shell of Ba is projected on for the shares, and not for the counts.", "The d shell of Ba is wide enough to take in part of the neighbours' states, so its weight in the filled states can be too high.", "These states are calculated without spin–orbit coupling, which would split Ba 5p and Sn 5p.", "The remaining notes are on the crystal's structure and ground state.", "With spin–orbit coupling a gap in r²SCAN is usually too narrow, so it needn't be nearer the real one than the gap without."], "values": {"filled_shells": {"Ba 5p": {"electrons_per_atom": 6.0, "centre_eV": -13.69, "lower_mark_eV": -13.9, "upper_mark_eV": -13.0}, "Ga 4s": {"electrons_per_atom": 1.1, "centre_eV": -6.97, "lower_mark_eV": -9.0, "upper_mark_eV": -2.6}, "Ga 4p": {"electrons_per_atom": 2.3, "centre_eV": -3.36, "lower_mark_eV": -8.0, "upper_mark_eV": -1.0}, "Sn 5s": {"electrons_per_atom": 1.4, "centre_eV": -7.14, "lower_mark_eV": -9.0, "upper_mark_eV": -4.0}, "Sn 5p": {"electrons_per_atom": 3.3, "centre_eV": -1.78, "lower_mark_eV": -5.8, "upper_mark_eV": -0.7}, "H 1s": {"electrons_per_atom": 1.2, "centre_eV": -4.56, "lower_mark_eV": -7.5, "upper_mark_eV": -1.4}}, "shares_within_0.3_eV_of_the_valence_band_top_percent": {"Sn 5p": 52, "Ga 4p": 34, "Ba 5d": 7, "H 1s": 4, "the rest": 3}, "shares_within_0.3_eV_of_the_conduction_band_bottom_percent": {"Ba 5d": 35, "Ga 4p": 21, "Ga 4s": 16, "Sn 5s": 14, "Sn 5p": 6, "H 1s": 1, "the rest": 6}, "shares_of_the_highest_filled_state_percent": {"Sn 5p": 55, "Ga 4p": 42, "Ba 5d": 1, "the rest": 2}, "shares_of_the_lowest_empty_state_percent": {"Ga 4s": 44, "Sn 5s": 38, "Ba 5d": 7, "Ga 4p": 6, "Sn 5p": 1, "the rest": 4}}, "structure": {"cell": {"a": 4.561, "c": 5.387}, "sites": [["Ba", "1a", 0, 0, 0], ["Ga", "1b", "1/3", "2/3", 0.4172], ["Sn", "1c", "2/3", "1/3", 0.5419], ["H", "1b", "1/3", "2/3", 0.0985]], "relaxed_in": "r²SCAN", "starting_structure": "a calculated one from the Materials Project"}, "ground_state": {"method": "r²SCAN", "program": "our DFT code", "energy_above_hull_meV_per_atom": 0, "magnetic_order": "none"}, "notes_on_the_results": {"notes": ["The highest energy at which Ba 5p holds most of the states is −13.45 eV, and the next band begins 3.80 eV above that.", "The remaining notes are on the crystal's structure and ground state.", "At its size, the gap in r²SCAN is typically 20 to 40% too narrow, by our tests, and can be under half the real one."]}, "run_times": {"this_property": ["Our DFT code, r²SCAN single point with density of states, 2 runs (4 atoms, 384 k-points, 2,156-point k-mesh for the density of states): 19 s each on 4 vCPUs (AMD EPYC).", "Of these, the runs added for the analysis of the shells (methods run: r²SCAN) used 76 vCPU-seconds.", "Of these, the runs added for the analysis of the band edges (methods run: r²SCAN) used 76 vCPU-seconds.", "A calculation may also rest on runs that weren't added for it."]}}